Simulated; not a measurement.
{"film": "amorphous In–Ga–Zn oxide (In:Ga:Zn = 2:1:2)", "defect": "an oxygen vacancy", "method": "Plane-wave PAW DFT in VASP 6.6.1, with the potentials In_d, Ga_d_GW, Zn, O and H, at 450 eV, in a periodic amorphous cell of about 72 metal atoms, made self-consistent at the one k-point (¼, ¼, ¼). Each run begins with a rough one in PBEsol, which in a charged cell gives a BRMIX warning, as it starts from neutral atoms. Every run is a single point at a structure that r²SCAN relaxed in our DFT code, in a cell that a learned potential had quenched. A defect's structure is a minimum from a search about one site. It needn't be the lowest there, nor its charge the stable one. The cell has one defect for about 100 O, and a uniform background cancels any charge. Its O are matched to the perfect film's by the least movement, which also names any vacant site, and a distance from the defect is from the nearest of that site and its H. r²SCAN and LAK are meta-GGAs, and HSE06 is a screened hybrid. A quadrupole coupling, as NMR sees it, is C_Q = eQV_zz/h, where V_zz is the largest principal value in size of the electric field gradient at the nucleus, with the atoms at rest and no spin. η is that tensor's asymmetry, from 0 to 1, and near 1 the sign of C_Q means little. Q is 2.85783 for ²H, −25.58 for ¹⁷O, 772 for ¹¹⁵In, 107 for ⁷¹Ga and 122 for ⁶⁷Zn, in mb (Pyykkö, Mol. Phys. 116, 1328, 2018), the last good to 8%. The cores are frozen, so their polarisation is left out. The atoms described are any H, any hydroxyl's O, the nearest metal to any H on metal and, where electrons are trapped, the nearby metal or pair of metals whose spheres gain most s electrons in r²SCAN. Beside an H, those must also match the metals that hold the electrons in our DFT code. If that leaves no O or no metal, the most changed one is added, which is that within 4 Å whose 1s level the defect moves most, up or down. In, Ga and Zn count as bonded to O within 2.65, 2.35 and 2.5 Å, and to H within 2.45, 2.2 and 2.25, and H to O within 1.3.", "film's_making": "The film is modelled by 7 cubic, periodic and stoichiometric cells of 161 atoms, with no surface and no hydrogen of their own. A learned potential cooled each from a melt, at 10 K/ps from 1,900 to 700 K, at no pressure. 1 more of this film's cells was dropped for beginning to crystallise. r²SCAN relaxed the cells to zero pressure, though a cube keeps a shear stress of about 1 GPa, and aged them: it put a vacancy (neutral, and +2) or a proton at each O, or a hydride beside each metal atom, relaxed, undid that and relaxed again, and kept any form that was over 0.04 eV lower with no O–O or metal–metal bond. A wider search can still find lower ones. A sputtered or ALD film isn't made so, and its structure may differ.", "known_errors": "Against PySCF's r²SCAN with all electrons in 11 small molecules, the gradients at In, Ga and Zn were on average 10 to 12% too small with the usual potentials, and 2 to 4% with semicore ones, which free the next s and p shells. With either they were about 4% too small at O, and 3% too large at H. In four cells of amorphous InGaZnO₄, semicore potentials raised In's by 10%, Ga's by 9% and Zn's by 4%. No value here is corrected for that. In five defects' cells with the usual potentials, a cutoff of 600 eV or four k-points moved an element's in r²SCAN by under 1% on average. No larger cell was tried, and no second code has repeated a film.", "lab_check": "Against seven measured couplings of Zn, Ga and O in crystalline oxides and hydroxides, r²SCAN's median miss was 20%, which misses our bar of 15%, LAK's 20% and HSE06's 18%. r²SCAN's were 20 to 26% too small at three Ga, 43% at the one Zn, and up to 17% too large at three O. With semicore potentials, which we tried afterwards, its median miss was 18%. We found none at In or H, or in a film.", "series": "Quadrupole couplings: oxygen vacancies in amorphous In–Ga–Zn oxide (In:Ga:Zn = 2:1:2)", "cell": {"name": "cell 1, site 81", "atoms_with_no_defect": "In28 Ga14 Zn28 O91", "side_Å": 12.74, "film's_density_g/cm³": 6.03}, "charge": "+2", "metals_about_the_vacant_site_in_the_perfect_film": "GaZn3", "atoms_within_4_Å_of_the_defect_or_described_below,_by_their_numbers_in_this_cell,_xyz_in_Å": "the vacant site: 0.00 0.00 0.00; O 156: 0.32 1.05 1.84; Ga 28: 0.56 -0.76 1.93; Zn 57: -1.69 0.90 -0.98; Zn 67: 1.01 -0.67 -1.95; O 122: -0.91 -0.52 -2.21; O 114: 1.91 0.93 -1.27; Zn 43: 0.90 2.52 -0.38; O 112: -0.53 -2.19 1.61; O 134: -1.01 2.59 -0.24; O 81: 2.30 -1.01 1.27; O 109: -2.94 -0.55 -0.14; O 97: 1.19 -2.53 -1.13; Zn 48: 3.12 0.54 0.36; Zn 52: -2.35 -2.13 0.76; Zn 66: -1.40 -2.50 -1.99; In 25: -1.16 2.60 2.02; O 89: 2.51 2.43 0.72; Zn 69: 2.80 -2.40 -0.07; O 78: -2.93 1.48 2.22", "about_this_form": ["A wider search in r²SCAN has since found a lower form at this site and charge.", "The film doesn't go back once this defect is undone, so its changes include a lasting rearrangement."], "nuclei": [{"nucleus": "¹⁷O of atom 112", "is": "the most changed O within 4 Å", "neighbours_(and_how_many_O_each_metal_has)": "Ga at 1.82 Å (4 O), Zn at 2.01 Å (4 O), In at 2.08 Å (4 O)", "from_the_defect_Å": 2.77, "in_the_perfect_film": "Ga at 1.88 Å (5 O), Zn at 1.99 Å (4 O), In at 2.09 Å (5 O)", "moved_from_there_Å": 0.17, "in_the_perfect_film_in_r²SCAN": {"C_Q_MHz": 4.3, "η": 0.59}, "C_Q_MHz": {"r²SCAN": 5.23, "LAK": 4.92, "HSE06": 5.44}, "η": {"r²SCAN": 0.81, "LAK": 0.83, "HSE06": 0.83}}, {"nucleus": "⁶⁷Zn of atom 57", "is": "the most changed metal within 4 Å", "neighbours": "O at 1.97, 2.03, 2.03 and 2.09 Å; nearest metal In at 2.90 Å", "from_the_defect_Å": 2.15, "in_the_perfect_film": "O at 1.97, 2.04, 2.06, 2.19 and 2.20 Å; nearest metal Zn at 2.81 Å", "moved_from_there_Å": 0.33, "in_the_perfect_film_in_r²SCAN": {"C_Q_MHz": 22.9, "η": 0.98}, "C_Q_MHz": {"r²SCAN": -17.6, "LAK": -17.9, "HSE06": -18.4}, "η": {"r²SCAN": 0.81, "LAK": 0.82, "HSE06": 0.78}}], "other_atoms_within_4_Å": {"columns": "the atom (and its neighbours), its distance from the defect in Å, C_Q in MHz in the perfect film in r²SCAN, the same here in r²SCAN, LAK and HSE06, and η here in r²SCAN", "rows": ["O 156 (In2Ga, was In3Ga) 2.14 3.15 -4.50 -4.28 -4.68 0.97", "Ga 28 (4 O, was 5 O) 2.14 13.6 -17.6 -17.7 -18.5 0.25", "Zn 67 (4 O) 2.29 32.7 15.8 16.1 15.9 0.62", "O 122 (InZn3) 2.45 -1.45 -1.75 -1.69 -1.84 0.68", "O 114 (GaZn3) 2.48 2.64 -2.65 -2.55 -2.75 0.62", "Zn 43 (4 O) 2.71 28.5 -30.5 -31.0 -31.9 0.29", "O 134 (In2Zn2) 2.79 2.03 -1.15 -1.13 -1.13 0.80", "O 81 (InGaZn2) 2.81 -2.09 -2.58 -2.47 -2.67 0.66", "O 109 (InZn3) 2.99 1.76 -1.21 -1.06 -1.34 0.67", "O 97 (InZn2, was In2Zn) 3.01 3.12 2.46 2.36 2.57 0.53", "Zn 48 (4 O) 3.19 19.4 24.8 25.4 25.1 0.25", "Zn 52 (4 O) 3.26 21.0 23.6 24.1 24.0 0.51", "Zn 66 (4 O) 3.49 -17.8 -17.4 -17.8 -18.2 0.72", "In 25 (6 O) 3.49 120 152 152 159 0.57", "O 89 (InZn3) 3.57 1.57 -2.33 -2.22 -2.45 0.50", "Zn 69 (4 O) 3.68 -10.0 -14.8 -15.0 -15.5 0.86", "O 78 (In3Zn) 3.96 -1.84 -1.99 -1.84 -2.06 0.92"]}, "run_times": ["r²SCAN ground state, with core levels and field gradients, in VASP, 2 runs (160 to 161 atoms): 555 to 765 s each on 16 vCPUs (AMD EPYC, Intel Xeon).", "LAK ground state, with core levels and field gradients, in VASP (160 atoms): 921 s on 16 vCPUs (AMD EPYC).", "HSE06 ground state, with core levels and field gradients, in VASP (160 atoms): 2,813 s on 16 vCPUs (Intel Xeon)."]}